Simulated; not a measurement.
{"formula": "Ti5TaCo6", "space_group": "Cmmm", "property": "electric field gradients and quadrupole couplings", "method": {"name": "r²SCAN", "program": "dft", "known_error": "In our tests on 74 crystals, none a known magnet or with a U, 83 quadrupole couplings lay typically 10% from the measured ones, but small ones can be far off, and in four salts with nearly degenerate d orbitals Fe's Mössbauer splittings were mostly 1.6 to 3 times too large."}, "notes": ["The gradients are for atoms at rest. Vzz is the tensor's principal value of largest size. A coupling is the size of eQVzz/h, for the isotope's tabulated quadrupole moment Q (Stone, IAEA, INDC(NDS)-0833, 2021). A site's number counts its element's sites in the structure's order.", "Spin–orbit coupling is left out, which can move the gradients at and beside Ta. In our tests it moved some heavy elements' by next to nothing, and Bi's in Bi₂Se₃ by over half.", "The gradients are those of the magnetic state, whose order, uneven filling of the orbitals or slight distortion can give a site a gradient or an asymmetry that the structure's symmetry forbids. Where it makes a site's atoms differ, the largest is given. An NQR line leaves out the hyperfine field of that order, which would split it.", "The remaining notes are on the crystal's structure and ground state.", "r²SCAN puts the magnetic metals Cr, Fe and Co too low in energy beside many of their compounds, so one that has been made can seem unstable, most of all where that element is among its competing phases.", "r²SCAN can give a metal moments that are too large, or that the real one lacks, and can choose the wrong order."], "caution": "Some of these results are doubtful; see the notes after them.", "values": {"sites": {"Ti1": {"Vzz_1e21_V_per_m2": -1.0, "asymmetry": 0.27, "isotope": "49Ti", "quadrupole_coupling_size_MHz": 5.96, "highest_NQR_line_MHz": 1.27}, "Ti2": {"Vzz_1e21_V_per_m2": 0.15, "asymmetry": 0.74, "isotope": "49Ti", "quadrupole_coupling_size_MHz": 0.883, "highest_NQR_line_MHz": 0.178}, "Ti3": {"Vzz_1e21_V_per_m2": 0.59, "asymmetry": 0.45, "isotope": "49Ti", "quadrupole_coupling_size_MHz": 3.51, "highest_NQR_line_MHz": 0.737}, "Ta": {"Vzz_1e21_V_per_m2": -1.23, "asymmetry": 0.5, "isotope": "181Ta", "quadrupole_coupling_size_MHz": 94.6, "highest_NQR_line_MHz": 19.8}, "Co1": {"Vzz_1e21_V_per_m2": -0.31, "asymmetry": 0.6, "Vzz_axis": "along a", "isotope": "59Co", "quadrupole_coupling_size_MHz": 3.1, "highest_NQR_line_MHz": 0.639}, "Co2": {"Vzz_1e21_V_per_m2": -0.38, "asymmetry": 0.85, "Vzz_axis": "along its bonds to Ta and Ti", "isotope": "59Co", "quadrupole_coupling_size_MHz": 3.84, "highest_NQR_line_MHz": 0.759}}}, "structure": {"cell": {"a": 4.244, "b": 12.728, "c": 6.008}, "sites": [["Ti", "2a", 0, 0, 0], ["Ti", "4i", 0, 0.3331, 0], ["Ti", "4j", 0, 0.3324, 0.5], ["Ta", "2d", 0, 0, 0.5], ["Co", "4l", 0, 0.5, 0.2464], ["Co", "8n", 0, 0.1675, 0.248]], "relaxed_in": "r²SCAN", "starting_structure": "a calculated one from the Alexandria database"}, "ground_state": {"method": "r²SCAN", "program": "dft", "energy_above_hull_meV_per_atom": 9, "magnetic_order": "ferromagnetic"}, "notes_on_the_results": {"notes": ["At Co1, a coarser mesh of k-points changes the gradient by 10%.", "At Co2, a coarser mesh of k-points changes the gradient by 12%.", "By Löwdin's projections, Co1's d orbitals hold 7.77 electrons, and dxy + dx²−y² − (dxz + dyz)/2 − dz² is +0.01, with z along the axis of Vzz; Co2's d orbitals hold 7.77 electrons, and dxy + dx²−y² − (dxz + dyz)/2 − dz² is +0.01, with z along the axis of Vzz. These counts move charge from anions to cations, so they compare only between sites with like neighbours, and to about 0.03 electron. A positive imbalance makes Vzz more positive, but uneven p orbitals, which aren't counted, often outweigh it.", "At Ti1, Ti2, Ti3 and Ta, a coarser mesh of k-points may change the gradient by up to a quarter, or by 0.04 × 10²¹ V/m² where it is small.", "Where the asymmetry is near 1, Vzz's sign and axis say little."]}, "run_times": {"this_property": ["r²SCAN single point with electric field gradients, 2 runs (12 atoms, spin-polarised): 40 s (540 k-points) and 95 s (1,152 k-points) on 16 vCPUs (AMD EPYC).", "r²SCAN single point (12 atoms, 576 k-points, spin-polarised): 60 s on 16 vCPUs (AMD EPYC).", "Together these used 52 vCPU-minutes."]}}